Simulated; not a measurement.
{"formula": "PbBiBS4", "space_group": "P2_1", "property": "refractive index and optical absorption", "method": {"name": "r²SCAN+rVV10 by independent particles, moved to HSE06's gap, without excitons, local fields, phonons or spin–orbit coupling", "program": "dft", "known_error": "In our tests on 54 crystals with direct gaps over 1.2 eV, it missed the refractive index measured below the gap by 3% on average, while Abbe numbers were about a quarter too high, and absorption near the edge was often only half the measured."}, "notes": ["Local fields would lower the index and the absorption most for light polarised perpendicular to its chains. If p, d or f levels of Pb and Bi form a band edge, spin–orbit coupling mixes them, which can brighten a weak or forbidden transition, though not one that parity forbids, and can shrink the spread between polarisations.", "The onsets share the error of HSE06's gap. In our tests on 56 compounds of Tl, Pb or Bi, HSE06 without spin–orbit coupling missed the measured gap by 0.5 eV on average, and was usually too wide.", "Coordinates of k are in the reciprocal axes of the conventional cell.", "The remaining notes are on the crystal's structure and ground state.", "Without spin–orbit coupling, the gap in r²SCAN+rVV10 of a compound of Pb, Bi or Po can be far wider than the real one, as it is in PbTe and Bi₂Te₃.", "With spin–orbit coupling a gap in r²SCAN+rVV10 is usually too narrow, so it needn't be nearer the real one than the gap without."], "caution": "Some of these results are doubtful; see the notes after them.", "values": {"refractive_index_at_long_wavelengths": 2.81, "electronic_permittivity": 7.91, "refractive_index_at_589_nm": 3.1, "refractive_index_at_589_nm_by_polarisation": {"nearly perpendicular to the ab plane": 2.87, "at 7° from a": 3.03, "along b": 3.37}, "birefringence_at_long_wavelengths": 0.338, "birefringence_at_589_nm": 0.498, "abbe_number": 7.4, "onset_of_direct_absorption_at_1_per_μm_eV": 2.9, "onset_above_band_gap_eV": 0.31, "onset_of_direct_absorption_at_10_per_μm_eV": 3.16, "direct_absorption_at_589_nm_per_μm": 0, "efficiency_of_an_ideal_solar_cell_0.5_μm_thick_by_direct_absorption_percent": 5.2}, "structure": {"cell": {"a": 5.963, "b": 6.268, "c": 9.165, "beta": 107.67}, "sites": [["Pb", "2a", 0.2451, 0, 0.445], ["Bi", "2a", 0.1808, 0.949, 0.8537], ["B", "2a", 0.3424, 0.4386, 0.8051], ["S", "2a", 0.0671, 0.4287, 0.8498], ["S", "2a", 0.1089, 0.431, 0.419], ["S", "2a", 0.4909, 0.1939, 0.7836], ["S", "2a", 0.4923, 0.684, 0.7935]], "relaxed_in": "r²SCAN+rVV10", "starting_structure": "a calculated one from the Materials Project"}, "ground_state": {"method": "r²SCAN+rVV10", "program": "dft", "energy_above_hull_meV_per_atom": 8, "magnetic_order": "none"}, "notes_on_the_results": {"notes": ["Every transition is moved up by 0.43 eV, which makes the least direct gap 2.82 eV, as in HSE06. The band gap in HSE06 is 2.60 eV, and without phonons nothing is absorbed between the two.", "The transition across r²SCAN+rVV10's least direct gap, at a point near k = (0.4, 0, −0.3), is weak: its Kane energy 2|p|²/m is 0.07 eV, as a mean over polarisations. The first transition at that point whose mean Kane energy is 1 eV or more lies 0.48 eV higher.", "Some polarisation reaches 1 per μm at 2.87 eV, and at 3.07 eV all of them do, a spread of 0.20 eV. The first polarisation lies at 31° from a and the last at 45° from a, 77° apart.", "Up to 10 eV, the mean ε₂, smoothed by 0.1 eV, has a peak of 13 at 4.2 eV.", "Sunlight (AM1.5G) offers 5.0 mA/cm² above the band gap of 2.60 eV, of which a film 500 nm thick on a mirror, with no reflection at its front, absorbs 2.5 by direct transitions. With only the radiative loss of a perfect absorber with that gap, a film's efficiency would be 5.2%.", "Spin–orbit coupling, which is left out, narrows the least direct gap by 0.56 eV, and may move the onsets by as much. The Abbe number would be lower, with the edge so near to blue light. A solar cell's efficiency could be far from this one."]}, "run_times": {"this_property": ["HSE06 single point with band energies (14 atoms, 30 k-points, bands at 11 k-points): 49 s on 16 vCPUs (Intel Xeon).", "r²SCAN+rVV10 single point with independent-particle optics (14 atoms, 60 k-points, 117 bands, k·p interpolation between the k-points): 2.2 min on 4 vCPUs (Intel Xeon).", "r²SCAN+rVV10 single point with independent-particle optics (14 atoms, 60 k-points, 1 k-point for the optics, 24 empty bands): 96 s on 4 vCPUs (Intel Xeon).", "Together these used 28 vCPU-minutes."]}}